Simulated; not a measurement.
{"formula": "VMn2Al5", "space_group": "I4/mmm", "property": "magnetic moments under pressure", "method": {"name": "r²SCAN, from cells of slightly less and more volume with the shape and atoms relaxed, at 0 K", "program": "dft", "known_error": "In our tests of r²SCAN on three strongly magnetic metals, the net moment's fall with pressure was within 12% of the measured one in two of them, but three times too small in YFe₂, and in 29 crystals whose d ln m/d ln V was 1 or more, another meta-GGA found no magnetic order in half, and typically differed by a factor of two in the rest."}, "notes": ["The remaining notes are on the crystal's structure and ground state.", "r²SCAN can give a metal moments that are too large, or that the real one lacks, and can choose the wrong order."], "structure": {"cell": {"a": 3.847, "c": 15.172}, "sites": [["V", "2a", 0, 0, 0], ["Mn", "4e", 0, 0, 0.2463], ["Al", "2b", 0, 0, 0.5], ["Al", "8g", 0, 0.5, 0.1326]], "relaxed_in": "r²SCAN", "starting_structure": "a calculated one from the Alexandria database"}, "values": {"log_moment_slope_with_log_volume": 2.15, "hydrostatic_bulk_modulus_GPa": 109}, "ground_state": {"method": "r²SCAN", "program": "dft", "energy_above_hull_meV_per_atom": 31, "magnetic_order": "ferrimagnetic"}, "notes_on_the_results": {"notes": ["With 2% less and more volume (steps of 0.02 in ln V), and the shape and atoms relaxed, in the same magnetic order, the pressure changes by +2.33 and −2.03 GPa, which is a bulk modulus of 109 GPa. Each 1% of volume changes a by 0.33% and c by 0.34%.", "The integral of the spin density's size, which is 0.91 μB per atom, changes by −4.10% when squeezed and by +4.50% when stretched, so d ln m/d ln V is 2.15. The net moment changes by −0.077 and +0.092 μB per formula unit."]}, "run_times": {"this_property": ["r²SCAN relaxation in a fixed cell, 5 runs (8 atoms, 800 k-points, spin-polarised): from 10 s (1 step) to 15 s (3 steps) on 16 vCPUs (AMD EPYC), summing to 65 s."]}}